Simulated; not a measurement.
{"formula": "Rb2LiIrF6", "space_group": "Fm-3m", "property": "refractive index and optical absorption", "method": {"name": "r²SCAN by independent particles, moved to HSE06's gap, without excitons, local fields, phonons or spin–orbit coupling", "program": "dft", "known_error": "In our tests on 54 crystals with direct gaps over 1.2 eV, it missed the refractive index measured below the gap by 3% on average, while Abbe numbers were about a quarter too high, and absorption near the edge was often only half the measured."}, "notes": ["If p, d or f levels of Ir form a band edge, spin–orbit coupling mixes them, which can brighten a weak or forbidden transition, though not one that parity forbids.", "If this gap lies between the filled and the empty d levels of Ir, excitations within that shell can absorb light far below it.", "The onsets share the error of HSE06's gap. We have no test on such crystals, and in our tests on nine compounds of Pd, Pt or Ir without moments, none an oxide, fluoride or chloride, HSE06 missed the measured gap by 0.3 eV on average, either way.", "The remaining notes are on the crystal's structure and ground state.", "In our tests on compounds of Rh, Ir, Pd, Pt or Au with oxygen or a halogen, the gap in r²SCAN was typically 30 to 50% narrower than HSE06's, which may itself be too wide.", "With spin–orbit coupling a gap in r²SCAN is usually too narrow, so it needn't be nearer the real one than the gap without."], "caution": "Some of these results are doubtful; see the notes after them.", "structure": {"cell": {"a": 8.245}, "sites": [["Rb", "8c", 0.25, 0.25, 0.25], ["Li", "4a", 0, 0, 0], ["Ir", "4b", 0.5, 0.5, 0.5], ["F", "24e", 0.2544, 0, 0]], "relaxed_in": "r²SCAN", "starting_structure": "a calculated one from the Materials Project"}, "values": {"refractive_index_at_long_wavelengths": 1.58, "electronic_permittivity": 2.48, "refractive_index_at_589_nm": 1.59, "abbe_number": 76, "onset_of_direct_absorption_at_1_per_μm_eV": 4.77, "onset_above_band_gap_eV": 0.25, "onset_of_direct_absorption_at_10_per_μm_eV": 8.53, "direct_absorption_at_589_nm_per_μm": 0, "efficiency_of_an_ideal_solar_cell_0.5_μm_thick_by_direct_absorption_percent": 0.0}, "ground_state": {"method": "r²SCAN", "program": "dft", "energy_above_hull_meV_per_atom": 8, "magnetic_order": "none"}, "notes_on_the_results": {"notes": ["Every transition is moved up by 1.65 eV, which makes the least direct gap 4.52 eV, as in HSE06. That is also its band gap.", "The transition across r²SCAN's least direct gap, at X, is forbidden or nearly so: its Kane energy 2|p|²/m is under 0.01 eV. No transition at that point up to 3.0 eV higher has a mean Kane energy of 1 eV.", "Up to 12 eV, the mean ε₂, smoothed by 0.1 eV, has peaks of 0.13 at 4.9 eV, 2.1 at 8.8 eV and 5.6 at 9.8 eV.", "Spin–orbit coupling, which is left out, narrows the least direct gap by 0.28 eV, and may move the onsets by as much."]}, "run_times": {"this_property": ["HSE06 single point with band energies (10 atoms, 4×4×4 k-mesh, bands at 1 k-point): 9 s on 16 vCPUs (Intel Xeon).", "r²SCAN single point with independent-particle optics (10 atoms, 5×5×5 k-mesh, 76 bands, k·p interpolation between the k-points): 23 s on 4 vCPUs (Intel Xeon).", "r²SCAN single point with independent-particle optics (10 atoms, 5×5×5 k-mesh, 1 k-point for the optics, 22 empty bands): 9 s on 4 vCPUs (Intel Xeon).", "Together these used 4.5 vCPU-minutes."]}}